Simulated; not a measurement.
{"formula": "Ca4Ta6O19", "space_group": "I23", "property": "relaxed structure and formation energy", "method": {"name": "r²SCAN", "program": "dft", "known_error": "On oxides and halides in our tests, it missed measured formation enthalpies by 0.07 eV per atom and volumes by 1% on average. Its competing phases and elements may have used any of our builds. Put on one zero, their energies agreed within 0.13 meV per atom in nine of ten, but about one magnetic run in fifty ended in another state."}, "notes": ["A learned potential took the relaxation's first steps, and DFT finished it. No distortion of lower symmetry was looked for, except any that an order of spins or orbitals brings, so the crystal may be unstable against one.", "The values with spin–orbit coupling rest on a further run, with no atom moved. All the others leave it out.", "The hull is built from a list of measured and predicted phases of these elements, in the same method. Most of those were relaxed by a learned potential and then loosely by DFT, which in a few left the potential's cell as it was.", "In our tests the cohesive energies of 22 transition metals missed by 0.4 eV per atom on average, and a compound carries its elements' errors in proportion.", "A label such as O1 counts that element's sites, in the structure's order.", "The formation energy is relative to fcc Ca, bcc Ta and O₂ molecules.", "Our list of phases has no other structure of this formula, so none was compared.", "In a wide-gap oxide of Ti, V, Nb, Ta, Mo or W, the gap in r²SCAN is typically 0 to 15% below the measured edge of absorption, by our tests."], "values": {"formation_energy_eV_per_atom": -3.187, "energy_above_hull_meV_per_atom": 117, "cohesive_energy_eV_per_atom": 6.98, "band_gap_eV": 3.3, "gap_is_direct": true, "least_direct_gap_eV": 3.3, "density_g_per_cm3": 6.49, "volume_Å3_per_atom": 13.68, "magnetic_order": "none", "formation_energy_with_spin_orbit_eV_per_atom": -3.185, "band_gap_with_spin_orbit_eV": 3.31, "least_direct_gap_with_spin_orbit_eV": 3.31, "dimensions_of_bonding": 3, "is_polar": false, "nearest_neighbours_Å": {"Ta–O": 1.95, "Ca–O": 2.26}, "neighbours": {"Ca": "7 O (1 at 2.26, 3 at 2.45 and 3 at 2.76 Å)", "Ta": "6 O (2 at 1.95, 2 at 1.99 and 2 at 2.01 Å) [TaO₆ octahedron, angles 79 to 111°]", "O1": "4 Ca at 2.26 Å", "O2": "2 Ta at 2.01 Å (101° apart) and 2 Ca at 2.76 Å", "O3": "2 Ta at 1.95 and 1.99 Å (122° apart) and 1 Ca at 2.45 Å"}, "shortest_distances_of_other_pairs_Å": {"Ta–Ta": 3.09, "Ca–Ta": 3.58, "Ca–Ca": 3.69}, "lowest_mixture_of_other_formulas": [{"formula": "CaTa2O6", "space_group": "Pnma", "share_of_atoms": 0.621, "formation_energy_eV_per_atom": -3.29, "structure_is_from": "the Materials Project"}, {"formula": "Ca2Ta2O7", "space_group": "P2_1", "share_of_atoms": 0.379, "formation_energy_eV_per_atom": -3.328, "structure_is_by_analogy": true}], "energy_above_that_mixture_meV_per_atom": 117}, "structure": {"cell": {"a": 9.258}, "sites": [["Ca", "8c", 0.1408, 0.1408, 0.1408], ["Ta", "12e", 0.167, 0.5, 0], ["O", "2a", 0, 0, 0], ["O", "12d", 0.3621, 0, 0], ["O", "24f", 0.0239, 0.2866, 0.3278]], "relaxed_in": "r²SCAN", "before_relaxation": {"source": "a calculated one from the Alexandria database", "space_group": "I23", "cell": {"a": 9.347}, "sites": [["Ca", "8c", 0.1401, 0.1401, 0.1401], ["Ta", "12e", 0.1663, 0.5, 0], ["O", "2a", 0, 0, 0], ["O", "12d", 0.3618, 0, 0], ["O", "24f", 0.0251, 0.2866, 0.3288]]}}, "notes_on_the_results": {"notes": ["Through its 7 O, Ca shares edges with 3 Ca and 3 Ta, and corners with 6 Ta. Through its 6 O, Ta shares edges with 2 Ca and 1 Ta, and corners with 4 Ca and 4 Ta (Ta–O–Ta 122°).", "No moments survive from a start with parallel spins.", "The band gap is direct, at Γ."]}, "run_times": {"relaxation_and_ground_state": ["The learned potential PET-MAD, first guess at the structure, which DFT may not use (29 atoms): 19 s on 4 vCPUs (Intel Xeon).", "r²SCAN single point, 3 runs (29 atoms): from 18 s (3×3×3 k-mesh) to 32 s (5×5×5 k-mesh) on 4 vCPUs, summing to 74 s.", "r²SCAN relaxation (29 atoms, 3×3×3 k-mesh, 5 steps): 20 s on 4 vCPUs (Intel Xeon 6975P-C).", "r²SCAN single point with band energies, 2 runs (29 atoms, 3×3×3 k-mesh): 17 s (bands at 2 k-points) and 21 s (bands at 25 k-points) on 4 vCPUs.", "r²SCAN+SOC single point with band energies (29 atoms, 3×3×3 k-mesh, bands at 8 k-points): 3 s on one H100 GPU.", "Together these used 10 vCPU-minutes and 3 s of an H100."]}}